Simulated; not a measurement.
{"formula": "Na2ThF6", "space_group": "P321", "property": "infrared spectrum", "method": {"name": "r²SCAN, from the harmonic vibrations at Γ and the Born charges", "program": "dft", "known_error": "In our tests of r²SCAN on 200 measured infrared and Raman lines of 41 crystals, half of the frequencies were within 1.6% and nine in ten within 7%, soft ones worst, but no intensity was compared with a measurement."}, "notes": ["By symmetry, the optical modes are 3A1, seen in Raman spectra alone; 5A2, seen in infrared spectra alone; and 8E, seen in both Raman and infrared spectra.", "Only a few kinds of bond are examined in naming a mode's motion, so it may also stretch others.", "The lines are at their harmonic, transverse frequencies. Stability away from Γ wasn't calculated. Intensities are areas, averaged over directions and for a mole of the formula as it's written. A relative one has the largest as 100, and is null where symmetry forbids the line. Brackets give the direction of the field that is absorbed. Only the main shares of the kinetic energy are given.", "The values leave out spin–orbit coupling.", "The remaining notes are on the crystal's structure and ground state.", "The gap of a halide in r²SCAN is typically 25 to 35% too narrow, by our tests.", "With spin–orbit coupling a gap in r²SCAN is usually too narrow, so it needn't be nearer the real one than the gap without."], "structure": {"cell": {"a": 5.946, "c": 3.838}, "sites": [["Na", "2d", "1/3", "2/3", 0.4111], ["Th", "1a", 0, 0, 0], ["F", "3e", 0.618, 0, 0], ["F", "3f", 0.2536, 0, 0.5]], "relaxed_in": "r²SCAN", "starting_structure": "a calculated one from the Materials Project"}, "values": {"infrared_active_lines": 13, "strongest_line_cm-1": 272, "its_intensity_km_per_mol": 636, "total_intensity_km_per_mol": 2201, "highest_polar_longitudinal_frequency_cm-1": 475, "lines": [{"frequency_cm-1": 53, "symmetry": "A2 (∥ c)", "relative_intensity": 18, "raman_active": false, "kinetic_energy": "Na 68%, F 28%"}, {"frequency_cm-1": 79, "symmetry": "A1", "relative_intensity": null, "raman_active": true, "kinetic_energy": "Na 100%"}, {"frequency_cm-1": 146, "symmetry": "E (⊥ c)", "relative_intensity": 13, "raman_active": true, "kinetic_energy": "F 87%"}, {"frequency_cm-1": 147, "symmetry": "A2 (∥ c)", "relative_intensity": 29, "raman_active": false, "kinetic_energy": "F 59%, Th 28%"}, {"frequency_cm-1": 174, "symmetry": "A2 (∥ c)", "relative_intensity": 47, "raman_active": false, "kinetic_energy": "F 86%", "motion": "stretches Na–F"}, {"frequency_cm-1": 196, "symmetry": "E (⊥ c)", "relative_intensity": 0, "raman_active": true, "kinetic_energy": "F 64%, Na 27%"}, {"frequency_cm-1": 211, "symmetry": "E (⊥ c)", "relative_intensity": 11, "raman_active": true, "kinetic_energy": "Na 50%, F 41%", "motion": "stretches Na–F"}, {"frequency_cm-1": 224, "symmetry": "E (⊥ c)", "relative_intensity": 5, "raman_active": true, "kinetic_energy": "Na 86%", "motion": "stretches Na–F"}, {"frequency_cm-1": 272, "symmetry": "A2 (∥ c)", "relative_intensity": 5, "raman_active": false, "kinetic_energy": "F 100%"}, {"frequency_cm-1": 272, "symmetry": "E (⊥ c)", "relative_intensity": 100, "raman_active": true, "kinetic_energy": "F 82%", "motion": "stretches Na–F and Th–F"}, {"frequency_cm-1": 288, "symmetry": "E (⊥ c)", "relative_intensity": 24, "raman_active": true, "kinetic_energy": "F 97%", "motion": "stretches Th–F"}, {"frequency_cm-1": 308, "symmetry": "A2 (∥ c)", "relative_intensity": 30, "raman_active": false, "kinetic_energy": "F 98%", "motion": "stretches Th–F"}, {"frequency_cm-1": 328, "symmetry": "E (⊥ c)", "relative_intensity": 16, "raman_active": true, "kinetic_energy": "F 95%", "motion": "stretches Na–F"}, {"frequency_cm-1": 344, "symmetry": "A1", "relative_intensity": null, "raman_active": true, "kinetic_energy": "F 100%", "motion": "stretches Th–F"}, {"frequency_cm-1": 367, "symmetry": "E (⊥ c)", "relative_intensity": 47, "raman_active": true, "kinetic_energy": "F 95%", "motion": "stretches Th–F"}, {"frequency_cm-1": 459, "symmetry": "A1", "relative_intensity": null, "raman_active": true, "kinetic_energy": "F 100%", "motion": "stretches Th–F"}]}, "ground_state": {"method": "r²SCAN", "program": "dft", "energy_above_hull_meV_per_atom": 0, "magnetic_order": "none"}, "notes_on_the_results": {"notes": ["The Born charges, as means over directions and each element's atoms, are 1.11 for Na, 5.00 for Th and −1.21 for F. A line's dipole needn't follow from the mean Born charges, since their principal values run from −1.94 to −0.69 for F."]}, "run_times": {"this_property": ["r²SCAN DFPT Γ-point phonons, permittivity and Born charges with their ground state (9 atoms, 96 k-points, further k-points of its own for the field's response): 16 s on 16 vCPUs (AMD EPYC)."]}}